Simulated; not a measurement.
{"formula": "Ti2RuPt5", "space_group": "Pbam", "property": "relaxed structure and formation energy", "method": {"name": "r²SCAN", "program": "our DFT code", "known_error": "On alloys and other crystals with few anions or none in our tests, it missed measured formation enthalpies by 0.05 eV per atom and volumes by 1.5% on average. Its competing phases and elements may have used any of our builds. Put on one zero, their energies agreed within 0.13 meV per atom in nine of ten, but about one magnetic run in fifty ended in another state."}, "notes": ["A learned potential took the relaxation's first steps, and DFT finished it. No distortion of lower symmetry was looked for, except any that an order of spins or orbitals brings, so the crystal may be unstable against one.", "The values with spin–orbit coupling rest on a further run, with no atom moved. All the others leave it out. In our tests on six compounds, our DFT code and VASP differed by 0.01 eV per atom on average in the coupling's effect on the formation energy.", "The hull is built from a list of measured and predicted phases of these elements, in the same method. Most of those were relaxed by a learned potential and then loosely by DFT, which in a few left the potential's cell as it was.", "In our tests the cohesive energies of 22 transition metals missed by 0.4 eV per atom on average, and a compound carries its elements' errors in proportion.", "The states at the Fermi level are averaged over about 0.1 eV.", "A label such as Pt1 counts that element's sites, in the structure's order.", "The formation energy is relative to ω-Ti (lower in r²SCAN than its usual form), hcp Ru and fcc Pt.", "Our list of phases has no other structure of this formula, so none was compared."], "structure": {"cell": {"a": 5.531, "b": 11.072, "c": 3.868}, "sites": [["Ti", "4g", 0.2355, 0.12, 0], ["Ru", "2b", 0, 0, 0.5], ["Pt", "2d", 0, 0.5, 0.5], ["Pt", "4g", 0.2516, 0.8773, 0], ["Pt", "4h", 0.0065, 0.7514, 0.5]], "relaxed_in": "r²SCAN", "before_relaxation": {"source": "a guess, made by putting other elements into another crystal's structure, and relaxing or resizing it with learned potentials", "space_group": "Pbam", "cell": {"a": 5.531, "b": 11.076, "c": 3.873}, "sites": [["Ti", "4g", 0.2364, 0.1192, 0], ["Ru", "2b", 0, 0, 0.5], ["Pt", "2d", 0, 0.5, 0.5], ["Pt", "4g", 0.2494, 0.8778, 0], ["Pt", "4h", 0.001, 0.7526, 0.5]]}}, "values": {"formation_energy_eV_per_atom": -0.861, "energy_above_hull_meV_per_atom": 0, "cohesive_energy_eV_per_atom": 6.37, "band_gap_eV": 0.0, "states_at_fermi_level_per_eV_per_atom": 0.56, "unenhanced_sommerfeld_coefficient_mJ_per_K2_per_mol_of_atoms": 1.32, "density_g_per_cm3": 16.43, "volume_Å3_per_atom": 14.81, "magnetic_order": "none", "formation_energy_with_spin_orbit_eV_per_atom": -0.849, "band_gap_with_spin_orbit_eV": 0.0, "states_at_fermi_level_with_spin_orbit_per_eV_per_atom": 0.56, "dimensions_of_bonding": 3, "is_polar": false, "nearest_neighbours_Å": {"Ti–Ru": 2.68, "Ti–Pt": 2.69, "Pt–Pt": 2.73}, "neighbours": {"Ti": "2 Ru at 2.68 Å and 10 Pt at 2.69 to 2.85 Å [cuboctahedron]", "Ru": "4 Ti at 2.68 Å and 8 Pt (4 at 2.74, 2 at 2.75 and 2 at 2.77 Å) [cuboctahedron]", "Pt1": "6 Pt (4 at 2.73 and 2 at 2.78 Å), 4 Ti at 2.76 Å and 2 Ru at 2.77 Å [cuboctahedron]", "Pt2": "4 Ti (2 at 2.69, 1 at 2.84 and 1 at 2.85 Å), 6 Pt (2 at 2.73, 2 at 2.74 and 2 at 2.79 Å) and 2 Ru at 2.74 Å [cuboctahedron]", "Pt3": "7 Pt at 2.74 to 2.79 Å, 4 Ti (2 at 2.75 and 2 at 2.81 Å) and 1 Ru at 2.75 Å [cuboctahedron]"}, "shortest_distances_of_other_pairs_Å": {"Ti–Ti": 3.72, "Ru–Ru": 3.87}, "lowest_mixture_of_other_formulas": [{"formula": "TiPt3", "space_group": "P-3m1", "share_of_atoms": 0.833, "formation_energy_eV_per_atom": -0.921, "structure_is_from": "the Materials Project"}, {"formula": "TiRu", "space_group": "Pm-3m", "share_of_atoms": 0.083, "formation_energy_eV_per_atom": -0.839, "structure_is_from": "the Materials Project"}, {"formula": "Ru", "share_of_atoms": 0.083}], "energy_above_that_mixture_meV_per_atom": -24}, "notes_on_the_results": {"notes": ["The relaxed crystal is itself among the listed phases, one built by analogy with a form of Ti₂RhPt₅.", "No lower state came from starting with parallel or opposed spins."]}, "run_times": {"relaxation_and_ground_state": ["The learned potential PET-MAD, first guess at the structure, which DFT may not use (16 atoms): 14 s on 4 vCPUs (AMD EPYC).", "Our DFT code, r²SCAN single point, 5 runs (16 atoms): from 23 s (140 k-points, light settings) to 29 s (32 k-points, spin-polarised) on 4 vCPUs (Intel Xeon), summing to 2.2 min.", "Our DFT code, r²SCAN single point, 9 runs: from 8 s (16 atoms, 140 k-points, spin-polarised, light settings) to 92 s (32 atoms, 80 k-points, spin-polarised, light settings) on 16 vCPUs, summing to 4.4 min.", "Our DFT code, r²SCAN relaxation, 2 runs (16 atoms): 13 s (180 k-points, 5 steps) and 15 s (378 k-points, 3 steps) on 16 vCPUs (AMD EPYC).", "Our DFT code, r²SCAN single point with band energies (16 atoms, 180 k-points, bands at 183 k-points): 16 s on 16 vCPUs (AMD EPYC).", "Our DFT code, r²SCAN single point with density of states (16 atoms, 108 k-points, 864-point k-mesh for the density of states): 16 s on 16 vCPUs (AMD EPYC).", "Our DFT code, r²SCAN+SOC single point with density of states (16 atoms, 108 k-points, 864-point k-mesh for the density of states): 74 s on 16 vCPUs (AMD EPYC).", "Together these used 1.9 vCPU-hours."]}}